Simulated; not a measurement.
{"formula": "C15H12N2O", "space_group": "P-1", "property": "band gap", "method": {"name": "HSE06, without phonons or spin–orbit coupling, but for the values that name the coupling", "program": "dft", "known_error": ""}, "notes": ["Coordinates of k are in the reciprocal axes of the conventional cell."], "structure": {"cell": {"a": 5.172, "b": 9.121, "c": 12.584, "alpha": 74.31, "beta": 81.65, "gamma": 88.85}, "sites": [["C", "2i", 0.0171, 0.4958, 0.3274], ["C", "2i", 0.0389, 0.6884, 0.7749], ["C", "2i", 0.0999, 0.4304, 0.2391], ["C", "2i", 0.1457, 0.9342, 0.1806], ["C", "2i", 0.2041, 0.8673, 0.0933], ["C", "2i", 0.2035, 0.5596, 0.598], ["C", "2i", 0.2652, 0.7474, 0.6998], ["C", "2i", 0.3063, 0.9063, 0.2628], ["C", "2i", 0.3084, 0.1487, 0.4501], ["C", "2i", 0.3474, 0.6823, 0.6099], ["C", "2i", 0.3924, 0.0856, 0.3589], ["C", "2i", 0.4189, 0.7735, 0.0874], ["C", "2i", 0.4289, 0.2555, 0.8266], ["C", "2i", 0.4804, 0.7046, 0.9915], ["C", "2i", 0.4833, 0.1897, 0.7385], ["H", "2i", -0.0234, 0.7397, 0.8424], ["H", "2i", -0.0249, 1.004, 0.1871], ["H", "2i", 0.1289, 0.5902, 0.336], ["H", "2i", 0.0785, 0.8869, 0.029], ["H", "2i", 0.1345, 0.103, 0.5086], ["H", "2i", 0.2764, 0.474, 0.1822], ["H", "2i", 0.2708, 0.5096, 0.5302], ["H", "2i", 0.2644, 0.331, 0.8281], ["H", "2i", 0.316, 0.6354, 0.985], ["H", "2i", 0.3497, 0.3682, 0.9992], ["H", "2i", 0.3669, 0.2137, 0.671], ["H", "2i", 0.4814, 0.2072, 0.0877], ["O", "2i", 0.2395, 0.9711, 0.352], ["N", "2i", 0.4012, 0.8657, 0.7139], ["N", "2i", 0.4351, 0.262, 0.4648]], "relaxed_in": "r²SCAN+rVV10", "starting_structure": "a measured one from the Crystallography Open Database"}, "values": {"band_gap_eV": 3.49, "gap_type": "direct", "valence_top_at": "zone-boundary point k = (0.5, 0, 0)", "conduction_bottom_at": "zone-boundary point k = (0.5, 0, 0)", "least_direct_gap_eV": 3.49, "band_gap_with_spin_orbit_eV": 3.49}, "ground_state": {"method": "r²SCAN+rVV10", "program": "dft", "energy_above_hull_meV_per_atom": 209, "band_gap_eV": 2.72, "magnetic_order": "none"}, "notes_on_the_results": {"notes": ["The conduction bands are as low at the zone-boundary point k = (0.5, 0.5, 0.5), to within 0.01 eV.", "Spin–orbit coupling doesn't change the gap in r²SCAN on this structure, and so is taken not to change HSE06's."]}, "run_times": {"this_property": ["HSE06 single point with band energies (60 atoms, 20 k-points, bands at 7 k-points): 69 s on 32 vCPUs (Intel Xeon).", "r²SCAN single point, 2 runs (60 atoms): 6 s (20 k-points) and 26 s (84 k-points) on 16 vCPUs.", "r²SCAN single point with band energies, 2 runs (60 atoms, 20 k-points): 14 s (bands at 81 k-points) and 18 s (bands at 61 k-points) on 16 vCPUs.", "r²SCAN+SOC single point with band energies (60 atoms, 20 k-points, with a search for the band edges over many further k-points): 23 s on 16 vCPUs (AMD EPYC).", "Together these used 60 vCPU-minutes.", "Of these, the runs added for a study of the band edges with spin–orbit coupling (methods run: r²SCAN, r²SCAN+SOC) used 23 vCPU-minutes.", "A calculation may also rest on runs that weren't added for it."]}}